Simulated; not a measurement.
{"formula": "LuAm2TaO6", "space_group": "P2_1/c", "property": "magnetic ground state among collinear orders", "method": {"name": "r²SCAN", "program": "dft", "known_error": "On compounds of Ce, Yb and the actinides in our tests, it told rightly whether a magnet has a net moment or is an antiferromagnet in 29 of 41, and gave moments to 30 of 43 that have no magnetic order."}, "notes": ["The moments are spins alone, and a site's is that within a sphere whose radius is about 0.4 of its atom's shortest bond.", "The values with spin–orbit coupling rest on a further run, with no atom moved and the spins started along c. All the others leave it out.", "Rough estimates, from structures that learned potentials relaxed, put some other structures of this formula higher, and DFT didn't calculate them.", "Nearly all the compounds of Am from which the hull is built are copies of like elements' compounds, so a missing competing phase is likelier than usual.", "A partly filled 5f shell has several states in r²SCAN, and a calculation can end in one that is up to 0.1 eV per atom above the lowest, with another gap and another ranking of the magnetic orders. In our tests against measurement, r²SCAN bound trivalent americium too weakly, by about 0.8 eV for each Am atom, and tetravalent by 0.4. So it can make americium divalent where it really isn't.", "The moments on americium are the spins alone, without the orbital moment. In trivalent americium, the usual kind, the orbital moment cancels the spin, so americium may really have no moment.", "r²SCAN puts the filled 5f levels of americium too high and the empty ones too low, so the real gap may be much wider than r²SCAN's, as it was by 1.5 to 2 eV in our tests of three dioxides.", "The ground state's two gaps alone don't show whether spin–orbit coupling has inverted the bands.", "With spin–orbit coupling a gap in r²SCAN is usually too narrow, unless the bands are inverted, so it needn't be nearer the real one than the gap without."], "caution": "Some of these results are doubtful; see the notes after them.", "structure": {"cell": {"a": 5.75, "b": 5.841, "c": 9.956, "beta": 124.94}, "sites": [["Lu", "2a", 0, 0, 0], ["Am", "4e", 0.2644, 0.0431, 0.7503], ["Ta", "2d", 0.5, 0, 0.5], ["O", "4e", 0.1731, 0.0225, 0.263], ["O", "4e", 0.2732, 0.7037, 0.0467], ["O", "4e", 0.3499, 0.226, 0.0504]], "relaxed_in": "r²SCAN", "starting_structure": "a guess, made by putting other elements into another crystal's structure, with its cell estimated from like compounds, by learned potentials and a fit to DFT's volumes"}, "values": {"magnetic_order": "antiferromagnetic", "kind_of_order_is_decided_in_this_method": true, "net_moment_μB_per_formula_unit": 0.0, "site_moments_μB": {"Am": [6.11, -6.11]}, "with_spin_orbit": {"sizes_of_spin_moments_μB": {"Am": 5.91}}, "without_it_on_the_same_k_points": {"sizes_of_spin_moments_μB": {"Am": 6.11}}, "list_of_orders": [{"order": "the ground state's order (spins opposed in all of the Am–Am pairs at 3.99 Å, all at 4.11 Å, none at 5.53 Å, none at 5.56 Å and none at 5.84 Å)", "energy_meV_per_magnetic_atom": -19.2}, {"order": "spins opposed in all of the Am–Am pairs at 3.99 Å, half at 4.11 Å, none at 5.53 Å, all at 5.56 Å and none at 5.84 Å", "energy_meV_per_magnetic_atom": -10.0}, {"order": "spins opposed in half of the Am–Am pairs at 3.99 Å, half at 4.11 Å, half at 5.53 Å, half at 5.56 Å and none at 5.84 Å", "energy_meV_per_magnetic_atom": -8.2}, {"order": "spins opposed in none of the Am–Am pairs at 3.99 Å, half at 4.11 Å, all at 5.53 Å, none at 5.56 Å and none at 5.84 Å", "energy_meV_per_magnetic_atom": -7.5}, {"order": "spins opposed in none of the Am–Am pairs at 3.99 Å, all at 4.11 Å, all at 5.53 Å, all at 5.56 Å and none at 5.84 Å", "energy_meV_per_magnetic_atom": -7.2}, {"order": "parallel spins", "energy_meV_per_magnetic_atom": 0}]}, "ground_state": {"method": "r²SCAN", "program": "dft", "energy_above_hull_meV_per_atom": 0}, "notes_on_the_results": {"notes": ["By their coarse meshes of k-points, the list's energies can be several meV off.", "Spins are opposed in all of the Am–Am pairs at 3.99 Å and in all at 4.11 Å. The spins form alternating (011) layers, 2.4 Å apart. The pairs that O bridges at over 140° are Am–O–Am at 5.53 Å (161°) and 5.56 Å (161°), all parallel.", "This is the lowest state found from 13 collinear starts. The list's distances and energies, per Am, are from rougher runs with fewer k-points, on the structure relaxed from parallel spins. With the full k-points, and relaxed only where that promised a gain, this state lies 19.2 meV per Am below parallel spins. Relaxing this order promised next to no gain, so its structure is the one to which the parallel start relaxed. The list leaves out further states, from −7.3 up."]}}